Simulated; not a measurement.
{"material": "amorphous Sb₅Se₆₁S₃₄", "nominal_atomic_percent": {"S": 34.0, "Sb": 5.0, "Se": 61.0}, "how_its_cells_were_made": "A learned potential (a NEP) cooled 6 melts of about 100 atoms (starting temperature 1200 K) at 0.7 K/ps, under 0.3 GPa, and another, PET-MAD, annealed them. VASP, in r²SCAN+rVV10 without spin, then relaxed each glass's atoms and volume at 0 K. The melts were cooled under a load, which was chosen to bring six trial glasses near their measured densities. So fast a quench leaves more disorder than a real glass has, and the composition may really crystallise or unmix.", "cell": "Number 6 of 6. One cell's values scatter about the glass's.", "atoms_in_the_cell": {"S": 34, "Sb": 6, "Se": 61}, "structure": {"method": "A learned potential's quench, last relaxed in r²SCAN+rVV10 by our DFT code.", "cubic_cell_side_angstrom": 14.354, "positions_angstrom": {"S": [[7.18, 2.35, 4.85], [13.89, 8.4, 3.99], [11.05, 3.68, 6.12], [4.31, 2.75, 3.05], [5.35, 5.89, 4.26], [7.4, 12.41, 13.71], [7.9, 4.6, 1.48], [12.21, 11.29, 13.38], [2.38, 6.08, 8.45], [3.45, 8.7, 0.01], [9.67, 11.93, 1.84], [10.75, 9.19, 8.32], [11.63, 3.09, 13.79], [2.4, 11.93, 13.79], [3.07, 8.01, 7.91], [5.34, 0.45, 12.55], [13.07, 11.54, 9.82], [5.55, 7.29, 5.72], [13.05, 6.73, 3.25], [8.2, 9.12, 3.46], [1.9, 2.29, 6.86], [11.19, 0.13, 7.76], [13.87, 0.89, 11.26], [9.65, 5.86, 3.75], [9.61, 4.1, 2.76], [3.58, 8.04, 5.96], [1.05, 5.57, 6.99], [12.15, 0.94, 4.24], [7.16, 2.97, 0.58], [6.25, 12.45, 5.8], [1.62, 13.58, 9.05], [2.08, 6.31, 2.19], [8.71, 9.45, 5.34], [0.39, 3.99, 0.43]], "Sb": [[4.33, 13.45, 6.98], [2.21, 6.54, 14.11], [11.51, 7.04, 7.67], [12.12, 9.4, 10.54], [3.45, 8.32, 2.4], [1.03, 11.15, 9.3]], "Se": [[5.56, 12.15, 10.18], [12.01, 0.7, 2.08], [5.26, 10.79, 4.64], [13.71, 11.78, 6.04], [11.35, 9.54, 0.1], [5.33, 1.24, 4.41], [0.7, 13.72, 5.38], [2.22, 3.32, 10.44], [5.65, 6.88, 2.3], [9.74, 1.1, 1.56], [1.49, 0.96, 1.94], [7.48, 2.52, 8.42], [5.75, 13.64, 0.09], [10.05, 11.36, 5.34], [8.67, 13.65, 2.68], [0.76, 13.09, 13.04], [3.99, 13.77, 11.21], [4.1, 11.28, 8.56], [2.23, 4.16, 5.74], [1.93, 9.55, 11.12], [7.42, 4.29, 11.55], [6.91, 3.81, 6.47], [11.14, 1.81, 9.2], [0.31, 11.64, 2.28], [9.16, 11.49, 10.67], [1.51, 1.07, 12.08], [5.94, 3.21, 10.05], [6.59, 10.67, 2.78], [0.09, 9.34, 1.95], [0.77, 3.11, 2.44], [7.65, 8.86, 14.34], [7.82, 6.85, 8.5], [14.17, 0.4, 9.05], [7.54, 7.9, 10.64], [2.53, 12.11, 1.68], [12.5, 3.14, 4.58], [9.29, 0.28, 6.68], [8.24, 2.63, 12.97], [10.79, 13.05, 13.31], [3.71, 1.64, 1.3], [6.54, 10.45, 13.03], [4.15, 5.99, 11.35], [0.86, 10.24, 6.81], [9.69, 8.42, 13.2], [3.23, 2.23, 8.65], [7.72, 13.85, 8.3], [9.7, 5.52, 8.86], [2.76, 12.78, 4.97], [12.25, 3.57, 7.99], [13.64, 7.52, 9.35], [4.36, 5.17, 13.54], [10.66, 13.36, 11.02], [13.51, 4.06, 10.99], [11.22, 11.27, 3.39], [8.56, 11.6, 8.42], [12.66, 4.68, 0.54], [11.24, 3.98, 11.8], [0.05, 9.23, 12.43], [5.25, 8.08, 11.06], [10.93, 7.27, 2.62], [13.98, 6.32, 11.43]]}}, "density": {"method": "The volume that VASP's r²SCAN+rVV10 gave after the learned potential's quench.", "known_error": "It was about 4% under the measured density in 32 chalcogenide glasses and films.", "g_per_cm3": 3.73}, "thermal_conductivity": {"method": "Calculated by the harmonic theory of Allen and Feldman, in r²SCAN+rVV10 without spin, by our plane-wave PAW DFT code. That relaxed the cell's atoms again at its volume, to 0.003 eV/Å, and found its force constants by perturbation theory, at 300 eV and Γ. They were interpolated to 4×4×4 wavevectors, with the long-ranged forces of the Born charges. A mode's diffusivity sums its couplings to the others by the heat flux, and we gave that sum's delta function a Gaussian's standard deviation of 0.4 meV, which is four spacings of the lower half of the modes. The modes have Bose–Einstein statistics, and the structure is frozen at every temperature. Anharmonicity, the long free paths of sound waves, any electrons' heat and a film's interfaces are left out.", "known_error": "It usually reads low, and it failed its check on changes. For about 35 chalcogenide glasses and films at room temperature, it gave a median of about 0.75 of the measured value, and 0.6 to 1.15 for eight in ten. Most bulk selenides read about 0.7, as did Ge₂Sb₂Te₅, the best-measured film, while one laboratory's films and two Te-rich glasses mostly read high. It followed the changes among bulk Ge–Ga–Se glasses, but among like tellurides it did worse than assuming none. Other temperatures are unchecked, and many such glasses soften or crystallise below 600 K.", "at_300_k_w_per_m_k": 0.13, "along_x_y_and_z_at_300_k_w_per_m_k": [0.125, 0.129, 0.138], "by_temperature_w_per_m_k": {"100 K": 0.122, "150 K": 0.127, "200 K": 0.129, "250 K": 0.13, "300 K": 0.13, "400 K": 0.131, "500 K": 0.131, "600 K": 0.131}}, "dielectric_response": {"method": "Perturbation theory in r²SCAN+rVV10 by our DFT code, on one shifted k-point, with the ions' part from the harmonic modes at Γ. One soft mode can dominate that part in a cell.", "known_error": "These weren't checked against measurements, and defect levels in a quenched cell's gap can inflate them. In 99 chalcogenide cells the electronic constant was a median 6% above that of a method in VASP, and the static one 9%.", "electronic_dielectric_constant": 7.22, "static_dielectric_constant": 10.5, "mean_born_charges_e": {"S": -0.33, "Sb": 2.55, "Se": -0.07}}, "run_times": ["r²SCAN+rVV10 relaxation, perturbation theory with a field and Allen–Feldman sums in our DFT code (101 atoms): 948 s on 16 vCPUs (AMD EPYC)."]}